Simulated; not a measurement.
{"formula": "P4O10", "space_group": "R3c", "property": "relaxed structure and ground state", "method": {"name": "SCAN", "program": "VASP 6.6.1", "in_general": "The crystal is relaxed with density functional theory in VASP, a plane-wave PAW code, using SCAN, a meta-GGA functional, with spin. DFT starts from a learned potential's guess (PET-MAD or PET-OMat) where that lies near the starting structure, and from the starting structure too where the guess goes far. A few collinear magnetic orders are tried wherever a moment survives, and the relaxation keeps the starting symmetry unless such an order lowers it. All this is at 0 K, for perfectly ordered crystals, without zero-point energy, spin–orbit coupling, a Hubbard U or long-range dispersion forces. VASP gives the energies, forces and stresses, and our own optimiser moves the atoms and the cell, with the stress corrected for the finite cutoff."}, "notes": ["Its formula, as written here, counts as 2 formula units."], "structure": {"cell": {"a": 10.417, "c": 13.607}, "sites": [["P", "6a", 0, 0, 0], ["P", "18b", 0.0239, 0.1659, 0.1683], ["O", "6a", 0, 0, 0.3946], ["O", "18b", 0.0224, 0.1479, 0.0515], ["O", "18b", 0.0441, 0.3047, 0.2036], ["O", "18b", 0.1476, 0.0214, 0.7007]], "relaxed_in": "SCAN", "starting_structure": "a measured one from the Crystallography Open Database", "before_relaxation": {"space_group": "R3c", "cell": {"a": 10.229, "c": 13.526}, "sites": [["P", "6a", 0, 0, 0], ["P", "18b", 0.0152, 0.1641, 0.1688], ["O", "6a", 0, 0, 0.3883], ["O", "18b", 0.0169, 0.1468, 0.0515], ["O", "18b", 0.0275, 0.2974, 0.207], ["O", "18b", 0.1417, 0.0169, 0.7004]]}}, "values": {"volume_Å3_per_atom": 15.22, "density_g_per_cm3": 2.21, "formation_energy_eV_per_atom": -2.107, "band_gap_eV": 6.52, "least_direct_gap_eV": 6.52, "magnetic_order": "none"}, "measured": ["Measured at an unlisted temperature: a = 10.229 Å and c = 13.526 Å (Cruickshank, Acta Crystallographica 17, 677, 1964; COD 2310555). The relaxed volume is 4.3% larger. In the measured cell, the relaxed fractional coordinates put every atom within 0.16 Å of its measured place."], "notes_on_the_results": {"notes": ["Relaxed P₄O₁₀ (its formula unit is taken as P₂O₅): space group R3c, 28 atoms in the primitive cell, 15.22 Å³ per atom, 2.21 g/cm³", "Neighbours: P1 has 4 O (1 at 1.43 and 3 at 1.60 Å). P2 has 4 O (1 at 1.44 and 3 at 1.60 Å). O1 has 1 P at 1.43 Å. O2 has 2 P at 1.60 Å (122° apart). O3 has 1 P at 1.44 Å. O4 has 2 P at 1.60 Å (123° apart).", "The strongest bonds, judged by their lengths, form separate P₄O₁₀ groups, and the shortest contact between those is O–O at 2.94 Å.", "DFT ends in this structure both from the starting structure and from a learned potential's guess.", "Formation energy: −2.107 eV per atom, from black P (space group Cmce; measured enthalpies usually start from red P or else from white P, which lies higher) and O₂ molecules.", "Magnetism: no moments survive from a start with parallel spins.", "Band gap (SCAN): 6.52 eV, direct, at Γ."]}, "run_times": {"this_calculation": ["VASP, SCAN single point, 2 runs (28 atoms, 3×3×3 k-mesh, spin-polarised, light settings): 6.6 to 7.2 min each on 4 vCPUs (AMD EPYC).", "The learned potential PET-OMat, finite-difference Hessian to precondition DFT's relaxation, 3 runs (28 atoms): 9 to 10 s each on 4 vCPUs (Intel Xeon), summing to 28 s.", "VASP, SCAN relaxation, 3 runs (28 atoms): from 12 min (3×3×3 k-mesh, 10 steps) to 16 min (3×3×3 k-mesh, 14 steps) on 16 vCPUs (AMD EPYC), summing to 43 min.", "VASP, SCAN single point with band energies (28 atoms, 3×3×3 k-mesh, bands at 38 k-points): 10 min on 16 vCPUs (AMD EPYC).", "Together these used 15 vCPU-hours."]}}